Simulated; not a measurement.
{"series": "Guests on Se's site in Bi2Se3 (R-3m)", "what_changes": "the guest", "about": "These values are gathered from the members' own records, and the series may have further members that aren't given here. A pair of members is compared in the methods that have both. The methods disagree on it if two put it in opposite orders, each by more than any stated margin, and it's otherwise too close to tell if one is within that margin. Signs are counted likewise. A percentage is null where the mean size is within the margin. Agreement between methods doesn't show that they're right.", "quantities": [{"quantity": "the donor level, at which it stops being positive, in eV below the conduction-band bottom", "methods_and_checks": ["Each member is one guest atom in a supercell at one k-point, corrected for the cell's size, and usually by a larger cell in r²SCAN, which in narrow gaps has four. With VASP its structures were searched for in PBEsol and relaxed in r²SCAN, with rVV10 where that is named. The hybrids HSE06 and DD-RSH-CAM, in our DFT code, start mainly from those and from each other's, and r²SCAN's levels are set against HSE06's band edges, so the three aren't independent. Spin–orbit coupling is left out. Where an element has several sites, members may be on different ones. A value that isn't settled is left out, and the members' own records have further doubts. On 104 measured levels r²SCAN was 14% of the gap off on average, which passed our mark. It missed on 3d metals on a site and in Ge. On 105 measured levels HSE06 was 13% of the gap off on average, which passed our mark. It missed on 3d metals on a site, on interstitials and in Ge. On 98 measured levels DD-RSH-CAM was 16% of the gap off on average, which passed our mark. It missed on 3d metals on a site, on interstitials, in Ge, on single acceptors, on interstitial hydrogen and on 3d metals. The tests of the method as it's run here weren't blind: the calculation, and our rules for which values count, were refined after results on those cases had been seen, though nothing was fitted to them. In earlier blind tests against measurement, all three passed our mark on hydrogen and missed it on single donors, and r²SCAN passed it on 3d metals and missed it on single acceptors. A level in the gap is never negative, so the tally of signs says nothing here."], "members": [{"member": "H", "note": "A hydrogen-like model gives it in each method.", "r²SCAN+rVV10": 0.0, "HSE06": 0.0, "DD-RSH-CAM": 0.0}, {"member": "B", "note": "It is (+3/−3) in HSE06 and DD-RSH-CAM. It isn't settled in r²SCAN+rVV10.", "HSE06": 0.03, "DD-RSH-CAM": 0.01}, {"member": "N", "note": "It is (+5/−1) in HSE06. None was found in r²SCAN+rVV10 and DD-RSH-CAM.", "HSE06": 0.77}, {"member": "O", "note": "None was found in each method."}, {"member": "F", "note": "A hydrogen-like model gives it in each method.", "r²SCAN+rVV10": 0.0, "HSE06": 0.0, "DD-RSH-CAM": 0.0}, {"member": "Si", "note": "It is (+4/0) in each method.", "r²SCAN+rVV10": 0.33, "HSE06": 0.23, "DD-RSH-CAM": 0.23}, {"member": "P", "note": "It is (+5/−1) in each method.", "r²SCAN+rVV10": 0.65, "HSE06": 0.54, "DD-RSH-CAM": 0.54}, {"member": "S", "note": "None was found in each method."}, {"member": "Cl", "note": "A hydrogen-like model gives it in each method.", "r²SCAN+rVV10": 0.0, "HSE06": 0.0, "DD-RSH-CAM": 0.0}, {"member": "As", "note": "It is (+5/−1) in each method.", "r²SCAN+rVV10": 0.68, "HSE06": 0.59, "DD-RSH-CAM": 0.58}, {"member": "Br", "note": "A hydrogen-like model gives it in each method.", "r²SCAN+rVV10": 0.0, "HSE06": 0.0, "DD-RSH-CAM": 0.0}, {"member": "Sb", "note": "It is (+5/−1) in each method.", "r²SCAN+rVV10": 0.59, "HSE06": 0.51, "DD-RSH-CAM": 0.51}, {"member": "Te", "note": "None was found in each method."}, {"member": "I", "note": "A hydrogen-like model gives it in each method.", "r²SCAN+rVV10": 0.0, "HSE06": 0.0, "DD-RSH-CAM": 0.0}], "agreement": {"margin": 0.05, "all methods": {"on_each_member's_sign": {"agree": 4, "disagree": 0, "too_close_to_tell": 6}, "on_each_pair's_order": {"agree": 28, "disagree": 0, "too_close_to_tell": 17}}, "DD-RSH-CAM against HSE06": {"on_each_member's_sign": {"agree": 4, "disagree": 0, "too_close_to_tell": 6}, "on_each_pair's_order": {"agree": 28, "disagree": 0, "too_close_to_tell": 17}, "mean_difference": -0.003, "mean_absolute_difference_as_percent_of_the_mean_size": 1.6, "mean_absolute_difference_in_changes_between_members_as_percent_of_their_mean_size": 2.0}, "r²SCAN+rVV10 against HSE06": {"on_each_member's_sign": {"agree": 4, "disagree": 0, "too_close_to_tell": 5}, "on_each_pair's_order": {"agree": 24, "disagree": 0, "too_close_to_tell": 12}, "mean_difference": 0.0422, "mean_absolute_difference_as_percent_of_the_mean_size": 20.3, "mean_absolute_difference_in_changes_between_members_as_percent_of_their_mean_size": 19.1}}}, {"quantity": "the acceptor level, at which it turns negative, in eV above the valence-band top", "methods_and_checks": ["Each member is one guest atom in a supercell at one k-point, corrected for the cell's size, and usually by a larger cell in r²SCAN, which in narrow gaps has four. With VASP its structures were searched for in PBEsol and relaxed in r²SCAN, with rVV10 where that is named. The hybrids HSE06 and DD-RSH-CAM, in our DFT code, start mainly from those and from each other's, and r²SCAN's levels are set against HSE06's band edges, so the three aren't independent. Spin–orbit coupling is left out. Where an element has several sites, members may be on different ones. A value that isn't settled is left out, and the members' own records have further doubts. On 104 measured levels r²SCAN was 14% of the gap off on average, which passed our mark. It missed on 3d metals on a site and in Ge. On 105 measured levels HSE06 was 13% of the gap off on average, which passed our mark. It missed on 3d metals on a site, on interstitials and in Ge. On 98 measured levels DD-RSH-CAM was 16% of the gap off on average, which passed our mark. It missed on 3d metals on a site, on interstitials, in Ge, on single acceptors, on interstitial hydrogen and on 3d metals. The tests of the method as it's run here weren't blind: the calculation, and our rules for which values count, were refined after results on those cases had been seen, though nothing was fitted to them. In earlier blind tests against measurement, all three passed our mark on hydrogen and missed it on single donors, and r²SCAN passed it on 3d metals and missed it on single acceptors. A level in the gap is never negative, so the tally of signs says nothing here."], "members": [{"member": "H", "note": "None was found in each method."}, {"member": "B", "note": "It is (+3/−3) in HSE06 and DD-RSH-CAM. It isn't settled in r²SCAN+rVV10.", "HSE06": 0.81, "DD-RSH-CAM": 0.73}, {"member": "N", "note": "It is (+5/−1) in HSE06. A hydrogen-like model gives it in r²SCAN+rVV10 and DD-RSH-CAM.", "r²SCAN+rVV10": 0.0, "HSE06": 0.07, "DD-RSH-CAM": 0.0}, {"member": "O", "note": "None was found in each method."}, {"member": "F", "note": "None is counted, though there may be one, in each method."}, {"member": "Si", "note": "It is (0/−2) in r²SCAN+rVV10. None is counted, though there may be one, in HSE06 and DD-RSH-CAM.", "r²SCAN+rVV10": 0.76}, {"member": "P", "note": "It is (+5/−1) in each method.", "r²SCAN+rVV10": 0.16, "HSE06": 0.3, "DD-RSH-CAM": 0.21}, {"member": "S", "note": "None was found in each method."}, {"member": "Cl", "note": "None is counted, though there may be one, in each method."}, {"member": "Ge", "note": "It is (0/−2) in HSE06 and DD-RSH-CAM.", "r²SCAN+rVV10": 0.57, "HSE06": 0.72, "DD-RSH-CAM": 0.63}, {"member": "As", "note": "It is (+5/−1) in each method.", "r²SCAN+rVV10": 0.12, "HSE06": 0.25, "DD-RSH-CAM": 0.17}, {"member": "Br", "note": "None is counted, though there may be one, in each method."}, {"member": "Sn", "r²SCAN+rVV10": 0.67, "HSE06": 0.82, "DD-RSH-CAM": 0.72}, {"member": "Sb", "note": "It is (+5/−1) in each method.", "r²SCAN+rVV10": 0.22, "HSE06": 0.32, "DD-RSH-CAM": 0.24}, {"member": "Te", "note": "None was found in each method."}, {"member": "I", "note": "None is counted, though there may be one, in each method."}], "agreement": {"margin": 0.05, "all methods": {"on_each_member's_sign": {"agree": 6, "disagree": 0, "too_close_to_tell": 1}, "on_each_pair's_order": {"agree": 18, "disagree": 0, "too_close_to_tell": 3}}, "DD-RSH-CAM against HSE06": {"on_each_member's_sign": {"agree": 6, "disagree": 0, "too_close_to_tell": 1}, "on_each_pair's_order": {"agree": 18, "disagree": 0, "too_close_to_tell": 3}, "mean_difference": -0.0843, "mean_absolute_difference_as_percent_of_the_mean_size": 17.9, "mean_absolute_difference_in_changes_between_members_as_percent_of_their_mean_size": 3.2}, "r²SCAN+rVV10 against HSE06": {"on_each_member's_sign": {"agree": 5, "disagree": 0, "too_close_to_tell": 1}, "on_each_pair's_order": {"agree": 13, "disagree": 0, "too_close_to_tell": 2}, "mean_difference": -0.123, "mean_absolute_difference_as_percent_of_the_mean_size": 29.8, "mean_absolute_difference_in_changes_between_members_as_percent_of_their_mean_size": 10.8}}}, {"quantity": "formation energy from the elements at 0 K, with the Fermi level in mid-gap, in eV", "methods_and_checks": ["The guest comes from its element at 0 K, and any atom that it replaces returns to its own, so no compound limits their chemical potentials. The Fermi level is in the middle of HSE06's gap, and each method has its own lowest charge there. The elements have r²SCAN's structures and magnetic orders in each method, but for weak moments and moves worth under 0.05 eV, and any change that r²SCAN found in a larger supercell is added in each. Unless it's noted otherwise, the r²SCAN and rev-vdW-DF2 values are VASP's, shifted by our DFT code's difference from it on single points in r²SCAN. The HSE06 value comes from the same code and supercells as its levels, with no dispersion forces. The rev-vdW-DF2 value comes from single points in VASP on r²SCAN's structures and spins, at each charge within 0.5 eV of the lowest in r²SCAN. HSE06's and rev-vdW-DF2's formation energies haven't been checked against measurements."], "members": [{"member": "H", "r²SCAN+rVV10": 1.85, "HSE06": 1.52, "rev-vdW-DF2": 1.67}, {"member": "B", "note": "The charge in mid-gap is +5 in r²SCAN+rVV10, +5 in HSE06, +3 in rev-vdW-DF2.", "r²SCAN+rVV10": 3.22, "HSE06": 2.48, "rev-vdW-DF2": 3.02}, {"member": "C", "r²SCAN+rVV10": 5.26, "rev-vdW-DF2": 5.17}, {"member": "N", "r²SCAN+rVV10": 2.86, "HSE06": 3.11, "rev-vdW-DF2": 2.73}, {"member": "O", "r²SCAN+rVV10": -0.64, "HSE06": -0.46, "rev-vdW-DF2": -0.81}, {"member": "F", "r²SCAN+rVV10": -2.23, "HSE06": -2.28, "rev-vdW-DF2": -2.24}, {"member": "P", "r²SCAN+rVV10": 1.54, "HSE06": 1.56, "rev-vdW-DF2": 1.43}, {"member": "S", "r²SCAN+rVV10": 0.01, "HSE06": 0.07, "rev-vdW-DF2": -0.03}, {"member": "Cl", "r²SCAN+rVV10": -0.99, "HSE06": -0.86, "rev-vdW-DF2": -1.02}, {"member": "As", "r²SCAN+rVV10": 1.24, "HSE06": 1.26, "rev-vdW-DF2": 1.14}, {"member": "Br", "r²SCAN+rVV10": -0.51, "HSE06": -0.59, "rev-vdW-DF2": -0.47}, {"member": "Sb", "r²SCAN+rVV10": 1.37, "HSE06": 1.34, "rev-vdW-DF2": 1.23}, {"member": "Te", "r²SCAN+rVV10": 0.29, "HSE06": 0.26, "rev-vdW-DF2": 0.28}, {"member": "I", "r²SCAN+rVV10": -0.04, "HSE06": -0.1, "rev-vdW-DF2": -0.04}], "agreement": {"margin": 0.1, "all methods": {"on_each_member's_sign": {"agree": 12, "disagree": 0, "too_close_to_tell": 2}, "on_each_pair's_order": {"agree": 86, "disagree": 2, "too_close_to_tell": 3}}, "rev-vdW-DF2 against r²SCAN+rVV10": {"on_each_member's_sign": {"agree": 12, "disagree": 0, "too_close_to_tell": 2}, "on_each_pair's_order": {"agree": 89, "disagree": 0, "too_close_to_tell": 2}, "mean_difference": -0.0836, "mean_absolute_difference_as_percent_of_the_mean_size": 5.7, "mean_absolute_difference_in_changes_between_members_as_percent_of_their_mean_size": 4.0}, "HSE06 against r²SCAN+rVV10": {"on_each_member's_sign": {"agree": 11, "disagree": 0, "too_close_to_tell": 2}, "on_each_pair's_order": {"agree": 73, "disagree": 2, "too_close_to_tell": 3}, "mean_difference": -0.0508, "mean_absolute_difference_as_percent_of_the_mean_size": 11.8, "mean_absolute_difference_in_changes_between_members_as_percent_of_their_mean_size": 13.7}}}, {"quantity": "its charge with the Fermi level in mid-gap", "methods_and_checks": ["Each member is one guest atom in a supercell at one k-point, corrected for the cell's size, and usually by a larger cell in r²SCAN, which in narrow gaps has four. With VASP its structures were searched for in PBEsol and relaxed in r²SCAN, with rVV10 where that is named. The hybrids HSE06 and DD-RSH-CAM, in our DFT code, start mainly from those and from each other's, and r²SCAN's levels are set against HSE06's band edges, so the three aren't independent. Spin–orbit coupling is left out. Where an element has several sites, members may be on different ones. A value that isn't settled is left out, and the members' own records have further doubts. On 104 measured levels r²SCAN was 14% of the gap off on average, which passed our mark. It missed on 3d metals on a site and in Ge. On 105 measured levels HSE06 was 13% of the gap off on average, which passed our mark. It missed on 3d metals on a site, on interstitials and in Ge. On 98 measured levels DD-RSH-CAM was 16% of the gap off on average, which passed our mark. It missed on 3d metals on a site, on interstitials, in Ge, on single acceptors, on interstitial hydrogen and on 3d metals. The tests of the method as it's run here weren't blind: the calculation, and our rules for which values count, were refined after results on those cases had been seen, though nothing was fitted to them. In earlier blind tests against measurement, all three passed our mark on hydrogen and missed it on single donors, and r²SCAN passed it on 3d metals and missed it on single acceptors. In the tallies, a charge of 0 or two equal charges count as too close to tell."], "members": [{"member": "H", "r²SCAN+rVV10": 1.0, "HSE06": 1.0, "DD-RSH-CAM": 1.0}, {"member": "B", "r²SCAN+rVV10": 5.0, "HSE06": 5.0, "DD-RSH-CAM": 5.0}, {"member": "C", "r²SCAN+rVV10": -1.0}, {"member": "N", "r²SCAN+rVV10": -1.0, "HSE06": -1.0, "DD-RSH-CAM": -1.0}, {"member": "O", "r²SCAN+rVV10": 0.0, "HSE06": 0.0, "DD-RSH-CAM": 0.0}, {"member": "F", "r²SCAN+rVV10": 1.0, "HSE06": 1.0, "DD-RSH-CAM": 1.0}, {"member": "P", "r²SCAN+rVV10": -1.0, "HSE06": -1.0, "DD-RSH-CAM": -1.0}, {"member": "S", "r²SCAN+rVV10": 0.0, "HSE06": 0.0, "DD-RSH-CAM": 0.0}, {"member": "Cl", "r²SCAN+rVV10": 1.0, "HSE06": 1.0, "DD-RSH-CAM": 1.0}, {"member": "As", "r²SCAN+rVV10": -1.0, "HSE06": -1.0, "DD-RSH-CAM": -1.0}, {"member": "Br", "r²SCAN+rVV10": 1.0, "HSE06": 1.0, "DD-RSH-CAM": 1.0}, {"member": "Sb", "r²SCAN+rVV10": -1.0, "HSE06": -1.0, "DD-RSH-CAM": -1.0}, {"member": "Te", "r²SCAN+rVV10": 0.0, "HSE06": 0.0, "DD-RSH-CAM": 0.0}, {"member": "I", "r²SCAN+rVV10": 1.0, "HSE06": 1.0, "DD-RSH-CAM": 1.0}], "agreement": {"all methods": {"on_each_member's_sign": {"agree": 10, "disagree": 0, "too_close_to_tell": 3}, "on_each_pair's_order": {"agree": 59, "disagree": 0, "too_close_to_tell": 19}}, "HSE06 against r²SCAN+rVV10": {"on_each_member's_sign": {"agree": 10, "disagree": 0, "too_close_to_tell": 3}, "on_each_pair's_order": {"agree": 59, "disagree": 0, "too_close_to_tell": 19}, "mean_difference": 0.0, "mean_absolute_difference_as_percent_of_the_mean_size": 0.0, "mean_absolute_difference_in_changes_between_members_as_percent_of_their_mean_size": 0.0}, "DD-RSH-CAM against r²SCAN+rVV10": {"on_each_member's_sign": {"agree": 10, "disagree": 0, "too_close_to_tell": 3}, "on_each_pair's_order": {"agree": 59, "disagree": 0, "too_close_to_tell": 19}, "mean_difference": 0.0, "mean_absolute_difference_as_percent_of_the_mean_size": 0.0, "mean_absolute_difference_in_changes_between_members_as_percent_of_their_mean_size": 0.0}}}, {"quantity": "the distance from the guest to its nearest atom at that charge, in Å", "methods_and_checks": ["It is VASP's, in the first supercell, after a search in PBEsol, and wasn't checked against measurement. Each functional relaxes from the last one's structure, and stops once it's predicted to gain under 8 meV more (16 in r²SCAN, after its first step), so distances may be a few hundredths of an Å off its own minimum, or still the last one's."], "members": [{"member": "H", "r²SCAN+rVV10": 2.11}, {"member": "B", "r²SCAN+rVV10": 2.09}, {"member": "C", "r²SCAN+rVV10": 2.32}, {"member": "N", "r²SCAN+rVV10": 2.24}, {"member": "O", "r²SCAN+rVV10": 2.29}, {"member": "F", "r²SCAN+rVV10": 2.5}, {"member": "P", "r²SCAN+rVV10": 2.7}, {"member": "S", "r²SCAN+rVV10": 3.0}, {"member": "Cl", "r²SCAN+rVV10": 2.93}, {"member": "As", "r²SCAN+rVV10": 2.8}, {"member": "Br", "r²SCAN+rVV10": 3.02}, {"member": "Sb", "r²SCAN+rVV10": 2.97}, {"member": "Te", "r²SCAN+rVV10": 3.02}, {"member": "I", "r²SCAN+rVV10": 3.17}]}]}